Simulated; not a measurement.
{"formula": "Rb3Tl3GeO8", "space_group": "R-3m", "property": "band gap", "method": {"name": "HSE06, without phonons or spin–orbit coupling, but for the values that name the coupling", "program": "dft", "known_error": "In our tests on 31 oxides and halides of Zn, Cd, Ga, In, Ge, Sn or Sb, HSE06's gap was nearly always narrower than the measured one, by 0.55 eV on average."}, "notes": ["The change that spin–orbit coupling makes to the gap is from HSE06 made self-consistent with it.", "Coordinates of k are in the reciprocal axes of the conventional cell."], "structure": {"cell": {"a": 6.647, "c": 19.668}, "sites": [["Rb", "9d", 0.5, 0, 0.5], ["Tl", "9e", 0.5, 0, 0], ["Ge", "3a", 0, 0, 0], ["O", "6c", 0, 0, 0.2733], ["O", "18h", 0.1428, 0.8572, 0.0548]], "relaxed_in": "r²SCAN", "starting_structure": "a calculated one from the Alexandria database"}, "values": {"band_gap_eV": 2.06, "gap_type": "indirect", "valence_top_at": "zone-boundary point k = (0, 0, 1.5)", "conduction_bottom_at": "Γ", "least_direct_gap_eV": 2.17, "least_direct_gap_at": "Γ", "band_gap_with_spin_orbit_eV": 2.06, "least_direct_gap_with_spin_orbit_eV": 2.17}, "ground_state": {"method": "r²SCAN", "program": "dft", "energy_above_hull_meV_per_atom": 76, "band_gap_eV": 1.21, "band_gap_with_spin_orbit_eV": 1.2, "magnetic_order": "none"}, "run_times": {"this_property": ["HSE06 single point (15 atoms, 4×4×4 k-mesh): 24 s on 16 vCPUs (Intel Xeon).", "HSE06 single point with band energies (15 atoms, 16 k-points, bands at 1 k-point): 12 s on 16 vCPUs (Intel Xeon).", "HSE06+SOC single point with band energies (15 atoms, 16 k-points, bands at 1 k-point): 1.8 min on 16 vCPUs (Intel Xeon).", "Together these used 39 vCPU-minutes."]}}